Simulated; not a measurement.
{"formula": "Zr10RhSb5", "space_group": "I422", "property": "orbital make-up of the electronic states", "method": {"name": "r²SCAN, with Löwdin's projections of the states", "program": "our DFT code", "known_error": "In our tests on 61 crystals, our DFT code and VASP agreed within 0.05 eV on a centre and 1 point on a share nine times in ten, but another choice of orbitals often changes a share by 10 to 60% of itself, and typically moves a centre by 0.1 eV, or by 0.3 for an early metal's d and 0.7 for a metal's p."}, "notes": ["Our DFT code projects the states on free atoms' orbitals, made orthogonal by Löwdin's method, and our own script averages over energy, so counts and shares are approximate.", "A shell's centre is the mean energy of the middle 80% of its filled states, over all its element's atoms, and its marks are the means around their 10% and 90% points. Its count includes its share of the bonds, so a formally empty shell has one too.", "Energies are from the Fermi level, and states are counted down to −12 eV, or −17 for Zr 4d, Sb 5s and Sb 5p. A shell may have gaps between its marks, so its centre is a mean and needn't be a level. Weight in a distant band can pull a mark far out, and the centre too.", "Densities of states are of both spins, and are converged to about 5%, except beside narrow peaks and in dips. Those at the Fermi level are averaged over about 0.1 eV, so beside a steep edge they take in its tail.", "The rest of the states lies in shells that aren't named, such as most elements' outer s, or in no orbital, as between the atoms. Most metals' empty p shells aren't projected on, so their neighbours' counts and shares take in part of that weight.", "These states are calculated without spin–orbit coupling, which would split Sb 5p."], "values": {"filled_shells": {"Zr 4d": {"electrons_per_atom": 3.2, "centre_eV": -1.77, "lower_mark_eV": -5.2, "upper_mark_eV": -0.3}, "Rh 4d": {"electrons_per_atom": 8.2, "centre_eV": -2.79, "lower_mark_eV": -4.1, "upper_mark_eV": -1.2}, "Sb 5s": {"electrons_per_atom": 1.4, "centre_eV": -10.31, "lower_mark_eV": -10.9, "upper_mark_eV": -8.5}, "Sb 5p": {"electrons_per_atom": 3.6, "centre_eV": -3.73, "lower_mark_eV": -5.2, "upper_mark_eV": -2.1}}, "states_at_the_fermi_level_per_eV_per_atom": 0.65, "mean_states_per_eV_per_atom_in_ranges_from_the_fermi_level": {"−1.5 to 0 eV": 0.96, "−0.3 to 0 eV": 0.78, "0 to 0.3 eV": 0.57, "0 to 1.5 eV": 0.67}, "shares_at_the_fermi_level_percent": {"Zr 4d": 80, "Rh 4d": 7, "Sb 5p": 4, "the rest": 9}, "states_at_the_fermi_level_per_eV_per_atom_of_its_element": {"Zr 4d": 0.83, "Rh 4d": 0.71, "Sb 5s": 0.01, "Sb 5p": 0.082}}, "structure": {"cell": {"a": 11.167, "c": 5.575}, "sites": [["Zr", "4c", 0, 0.5, 0], ["Zr", "16k", 0.077, 0.2166, 0.7545], ["Rh", "2a", 0, 0, 0], ["Sb", "2b", 0, 0, 0.5], ["Sb", "8j", 0.3369, 0.8369, 0.25]], "relaxed_in": "r²SCAN", "starting_structure": "a calculated one, made by putting other elements into a structure from the Materials Project or the Crystallography Open Database and relaxing it with the learned potential PET-OMat"}, "ground_state": {"method": "r²SCAN", "program": "our DFT code", "energy_above_hull_meV_per_atom": 11, "magnetic_order": "none"}, "notes_on_the_results": {"notes": ["Within 1.5 eV of the Fermi level the density of states, per eV and atom and averaged over about 0.1 eV, is highest (1.29) at −0.60 eV. It stays above half of that from −1.38 to +0.03 eV. Within 1.5 eV of the Fermi level it is lowest (0.41) at the lower end of that range."]}, "run_times": {"this_property": ["Our DFT code, r²SCAN single point with density of states (16 atoms, 7×7×7 k-mesh, 13×13×13 k-mesh for the density of states): 3.8 min on 16 vCPUs (Intel Xeon)."]}}